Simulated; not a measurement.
{"subject": "Diffusion of Pd along the coincidence interface of Cu(111) with Ta-terminated trigonal Ta2N(0001)", "series": ["Solutes and the host's own atoms diffusing along the coincidence interface of Cu(111) with Ta-terminated trigonal Ta2N(0001), in which the moving element changes", "Diffusion of Pd along interfaces of Cu (fcc), in which the liner or cap changes"], "method": "Plane-wave PAW r²SCAN, at a cutoff of 510 eV, with no spin–orbit coupling, zero-point energy, tunnelling or entropy. The periodic cell has 435 sites and one defect, 15.8 Å from its images. Its size is fixed, as are the atoms at its second interface, 14.7 Å away through the Cu and 9.8 Å on the other side. The perfect crystal's cell has 108 sites, and meshes that are about as dense. A learned potential proposed the defect's forms and the hops between them, some of several atoms at once, from 4.5 Å into the Cu, where heights are negative, to 1.0 Å beyond the interface. The guest wasn't tried on the sites of the Ta2N or inside that, where it may lie lower. An optimiser of ours then relaxed on r²SCAN's forces the forms that might be lowest, and the forms and saddles of the lowest routes, aiming at 0.03 eV/Å, on 2 k-points and with a Gaussian smearing of 0.25 eV. Those runs had no spin. It passed by those of the host's hops that the potential, corrected by the case's DFT results, put about 0.3 eV or more under their route's top. Hops in which atoms pass from site to site in a ring round the cell were left out. Each relaxed hop was traced from end to end, in steps that move no atom by more than about 1 Å, so a short one may have no points but its ends and its top. No frequencies were calculated. Each energy is a single point on 12 k-points, with a search for lower electronic states, extrapolated from a smearing of 0.15 eV. There the program solves a few k-points and interpolates to the rest, and the search's trials take a coarser mesh. The other methods are such single points on r²SCAN's deciding structures, on 12 k-points, scaled to their own volume of Cu: PBEsol (480 eV, lengths × 0.9964) and RPBE (480 eV, lengths × 1.0269). Lengths, charges and moments are r²SCAN's. A route is a chain of hops that carries Pd on without end, at least partly along the named direction, and its migration barrier is its highest point over that defect's lowest form. A guest and its vacancy or extra atom travel together, within about half the cell's width, so routes on which they part are left out. Each activation energy counts from the lowest state in its own cell, so where the interface binds the mover it can have a higher one than the crystal and still carry more. An activation energy adds the cost of forming that defect from the lowest state of Pd in the same cell, with the host's atoms taken from or given to the perfect crystal.", "known_errors": "In random cases without a gap, a second search, twice as hard and on another potential, changed the easiest direction's value by 0.03 eV on average (2% of the mean value), and by over 0.1 eV in 4 of 32, and the other direction's by 0.02 eV on average (1% of the mean value), and by over 0.1 eV in 3 of 32. In tests, mostly of metals' grain boundaries, a new search in a cell of about twice the area changed the easiest direction's value by 0.15 eV on average (8% of the mean value), and by over 0.1 eV in 7 of 12, and the other direction's by 0.13 eV on average (6% of the mean value), and by over 0.1 eV in 3 of 11. One ordered boundary or interface at 0 K isn't a real one, which is more disordered and has many routes.", "lab_check": "This sort missed its lab check, of activation energies along wires' interfaces. Differences between liners or caps were off by 0.39 eV, or 128% of their measured size. Real liners and caps are often amorphous, and ours are crystals.", "clean_interface": {"method": "r²SCAN", "surface_cells_of_wire_and_partner": [13, 9], "angle_between_their_shortest_lattice_vectors_deg": 13.9, "wire_strain_percent": 0, "partner_principal_strains_percent": [-1.2, -1.2], "wire_thickness_A": 14.7, "partner_thickness_A": 9.8, "wire_atoms_in_a_full_layer": 13, "wire_atoms_added_at_the_interface": 0, "wires_outer_layers": [{"atoms": 13, "spacing_from_the_partners_first_layer_A": 2.23}], "pairs_across_the_interface": {"Cu-N": {"shortest_A": 3.5}, "Cu-Ta": {"shortest_A": 2.48, "within_3.62_A": {"pairs_per_nm2": 51.4, "mean_A": 2.85}}}, "work_of_separation_J_m2": 3.96, "work_of_parting_one_layer_within_the_wire_J_m2": 2.92, "found_by": "learned potentials' searches over translations and the number of the wire's atoms, with the lowest forms relaxed in r²SCAN. The orientation and termination were chosen, and the interface was kept sharp."}, "doubts": ["This cell has three times the area of our usual one for this interface, in which a defect can join its own image, so other movers' values in that one aren't strictly comparable."], "in_the_perfect_crystal": [{"defect": "Pd on a site", "searched": {"PET-MAD": {"starts": 5, "forms": 1}, "r²SCAN": {"forms": 1}}, "forms": [{"form": "A", "Pd": {"neighbours_A": {"Cu": [2.57, 2.57, 2.57, 2.57, 2.57, 2.57, 2.57, 2.57, 2.57, 2.57, 2.57, 2.58]}, "next_atom_beyond_those_A": 3.57, "Voronoi_volume_A3": 12.0, "from_the_nearest_Cu_site_A": 0.0, "Bader_charge_e": -0.41}, "over_the_lowest_form_eV": {"r²SCAN": 0.0}}], "lowest_form_over_the_lowest_state_of_Pd_here_eV": {"r²SCAN": 0.0, "PBEsol": 0.0, "RPBE": 0.0}}, {"defect": "Pd in place of Cu, with one Cu vacancy", "searched": {"PET-MAD": {"starts": 20, "forms": 6, "paths": 8}, "r²SCAN": {"forms": 6, "paths": 2}}, "forms": [{"form": "A", "Pd": {"neighbours_A": {"Cu": [2.53, 2.54, 2.54, 2.54, 2.56, 2.56, 2.59, 2.6, 2.6, 2.6, 2.62]}, "next_atom_beyond_those_A": 3.48, "Voronoi_volume_A3": 13.0, "from_the_nearest_Cu_site_A": 0.08, "Bader_charge_e": -0.4}, "emptiest_Cu_site_before_it_was_emptied": {"neighbours_A": {"Cu": [2.53, 2.53, 2.53, 2.53, 2.53, 2.53, 2.53, 2.53, 2.53, 2.53, 2.53, 2.53]}, "next_atom_beyond_those_A": 3.58, "Voronoi_volume_A3": 11.4}, "nearest_atom_to_that_site_now_A": 2.44, "Pd_to_that_A": 2.44, "over_the_lowest_form_eV": {"r²SCAN": 0.0}}, {"form": "B", "Pd": {"neighbours_A": {"Cu": [2.57, 2.57, 2.57, 2.57, 2.57, 2.57, 2.57, 2.58, 2.58, 2.58, 2.58, 2.58]}, "next_atom_beyond_those_A": 3.57, "Voronoi_volume_A3": 12.1, "from_the_nearest_Cu_site_A": 0.01, "Bader_charge_e": -0.41}, "emptiest_Cu_site_before_it_was_emptied": {"neighbours_A": {"Cu": [2.53, 2.53, 2.53, 2.53, 2.53, 2.53, 2.53, 2.53, 2.53, 2.53, 2.53, 2.53]}, "next_atom_beyond_those_A": 3.58, "Voronoi_volume_A3": 11.4}, "nearest_atom_to_that_site_now_A": 2.48, "Pd_to_that_A": 6.68, "over_the_lowest_form_eV": {"r²SCAN": 0.02}}, {"form": "C", "Pd": {"neighbours_A": {"Cu": [2.56, 2.56, 2.56, 2.56, 2.57, 2.57, 2.57, 2.57, 2.57, 2.57, 2.57, 2.57]}, "next_atom_beyond_those_A": 3.57, "Voronoi_volume_A3": 12.0, "from_the_nearest_Cu_site_A": 0.01, "Bader_charge_e": -0.43}, "emptiest_Cu_site_before_it_was_emptied": {"neighbours_A": {"Cu": [2.53, 2.53, 2.53, 2.53, 2.53, 2.53, 2.53, 2.53, 2.53, 2.53, 2.53, 2.53]}, "next_atom_beyond_those_A": 3.58, "Voronoi_volume_A3": 11.4}, "nearest_atom_to_that_site_now_A": 2.5, "Pd_to_that_A": 3.57, "over_the_lowest_form_eV": {"r²SCAN": 0.04}}], "lowest_form_over_the_lowest_state_of_Pd_here_eV": {"r²SCAN": 1.12, "PBEsol": 1.23, "RPBE": 0.98}, "main_hops": [{"hop": 1, "between_forms": ["A", "A"], "atoms_that_move_A": [["Pd", 2.36]], "Pd_at_the_top": {"neighbours_A": {"Cu": [2.42, 2.42, 2.42, 2.42, 2.74, 2.74, 2.74, 2.74]}, "next_atom_beyond_those_A": 3.29, "Voronoi_volume_A3": 15.0, "Bader_charge_e": -0.29}, "top_over_its_two_ends_eV": {"r²SCAN": [0.95, 0.95]}, "top_over_the_lowest_form_eV": {"r²SCAN": 0.95}}], "lowest_route_in_any_direction": {"hops_in_a_repeat": 5, "repeat_A": 2.53, "highest_hop": 1, "migration_barrier_eV": {"r²SCAN": 0.95, "PBEsol": 0.98, "RPBE": 0.84}}}, {"defect": "Pd as an interstitial, or on a site beside an interstitial Cu atom", "not_calculated": "The learned potential put this defect's forms, and any routes that it found, over 1 eV above another's."}], "at_the_interface": [{"defect": "Pd on a site", "searched": {"PET-MAD": {"starts": 26, "forms": 10}, "r²SCAN": {"forms": 8}}, "forms": [{"form": "A", "Pd": {"height_A": -1.07, "neighbours_A": {"Cu": [2.51, 2.52, 2.52, 2.54, 2.54, 2.6, 2.73, 2.74, 2.99], "Ta": [2.55, 2.85]}, "next_atom_beyond_those_A": 3.23, "Voronoi_volume_A3": 13.4, "from_the_nearest_Cu_site_A": 0.04, "Bader_charge_e": -0.67}, "over_the_lowest_form_eV": {"r²SCAN": 0.0}}, {"form": "B", "Pd": {"height_A": -1.05, "neighbours_A": {"Cu": [2.47, 2.5, 2.58, 2.59, 2.59, 2.61, 2.63, 2.66, 2.93], "Ta": [2.67, 2.79, 3.04]}, "next_atom_beyond_those_A": 3.47, "Voronoi_volume_A3": 13.3, "from_the_nearest_Cu_site_A": 0.04, "Bader_charge_e": -0.69}, "over_the_lowest_form_eV": {"r²SCAN": 0.11}}], "lowest_form_over_the_lowest_state_of_Pd_here_eV": {"r²SCAN": 0.0, "PBEsol": 0.0, "RPBE": 0.0}}, {"defect": "Pd in place of Cu, with one Cu vacancy", "searched": {"PET-MAD": {"starts": 270, "forms": 233, "paths": 294}, "r²SCAN": {"forms": 24, "paths": 15, "further_tops_looked_at": 1}}, "forms": [{"form": "A", "Pd": {"height_A": -1.01, "neighbours_A": {"Cu": [2.48, 2.58, 2.58, 2.58, 2.63, 2.63, 2.65, 2.66, 2.93], "Ta": [2.67, 2.72, 3.01]}, "next_atom_beyond_those_A": 3.47, "Voronoi_volume_A3": 13.4, "from_the_nearest_Cu_site_A": 0.09, "Bader_charge_e": -0.7}, "emptiest_Cu_site_before_it_was_emptied": {"height_A": -1.46, "neighbours_A": {"Cu": [2.38, 2.38, 2.38, 2.46, 2.46, 2.46, 2.48, 2.48, 2.48], "Ta": [2.48]}, "next_atom_beyond_those_A": 3.43, "Voronoi_volume_A3": 11.2}, "nearest_atom_to_that_site_now_A": 2.15, "Pd_to_that_A": 4.46, "over_the_lowest_form_eV": {"r²SCAN": 0.0}}, {"form": "B", "Pd": {"height_A": -1.02, "neighbours_A": {"Cu": [2.46, 2.53, 2.55, 2.58, 2.62, 2.63, 2.72, 2.73, 3.04], "Ta": [2.66, 2.77, 2.93]}, "next_atom_beyond_those_A": 3.46, "Voronoi_volume_A3": 13.4, "from_the_nearest_Cu_site_A": 0.07, "Bader_charge_e": -0.71}, "emptiest_Cu_site_before_it_was_emptied": {"height_A": -1.46, "neighbours_A": {"Cu": [2.38, 2.38, 2.38, 2.46, 2.46, 2.46, 2.48, 2.48, 2.48], "Ta": [2.48]}, "next_atom_beyond_those_A": 3.43, "Voronoi_volume_A3": 11.2}, "nearest_atom_to_that_site_now_A": 2.23, "Pd_to_that_A": 4.86, "over_the_lowest_form_eV": {"r²SCAN": 0.02}}, {"form": "C", "Pd": {"height_A": -3.13, "neighbours_A": {"Cu": [2.5, 2.55, 2.56, 2.57, 2.58, 2.59, 2.61, 2.61, 2.61, 2.62, 2.63, 2.69]}, "next_atom_beyond_those_A": 3.18, "Voronoi_volume_A3": 12.3, "from_the_nearest_Cu_site_A": 0.03, "Bader_charge_e": -0.42}, "emptiest_Cu_site_before_it_was_emptied": {"height_A": -1.46, "neighbours_A": {"Cu": [2.38, 2.38, 2.38, 2.46, 2.46, 2.46, 2.48, 2.48, 2.48], "Ta": [2.48]}, "next_atom_beyond_those_A": 3.43, "Voronoi_volume_A3": 11.2}, "nearest_atom_to_that_site_now_A": 2.22, "Pd_to_that_A": 5.6, "over_the_lowest_form_eV": {"r²SCAN": 0.04}}, {"form": "D", "Pd": {"height_A": -1.06, "neighbours_A": {"Cu": [2.49, 2.51, 2.55, 2.6, 2.62, 2.66, 2.79, 2.8], "Ta": [2.55, 2.86]}, "next_atom_beyond_those_A": 3.34, "Voronoi_volume_A3": 14.6, "from_the_nearest_Cu_site_A": 0.23, "Bader_charge_e": -0.65}, "emptiest_Cu_site_before_it_was_emptied": {"height_A": -1.04, "neighbours_A": {"Cu": [2.39, 2.44, 2.51, 2.52, 2.55, 2.55, 2.57, 2.67, 3.0], "Ta": [2.64, 2.76, 2.98]}, "next_atom_beyond_those_A": 3.5, "Voronoi_volume_A3": 12.6}, "nearest_atom_to_that_site_now_A": 2.12, "Pd_to_that_A": 2.3, "over_the_lowest_form_eV": {"r²SCAN": 1.12}}, {"form": "E", "Pd": {"height_A": -1.01, "neighbours_A": {"Cu": [2.49, 2.53, 2.55, 2.56, 2.58, 2.6, 2.73, 3.07], "Ta": [2.6, 2.76, 2.98]}, "next_atom_beyond_those_A": 3.44, "Voronoi_volume_A3": 14.1, "from_the_nearest_Cu_site_A": 0.04, "Bader_charge_e": -0.73}, "emptiest_Cu_site_before_it_was_emptied": {"height_A": -1.04, "neighbours_A": {"Cu": [2.39, 2.44, 2.51, 2.52, 2.55, 2.55, 2.57, 2.67, 3.0], "Ta": [2.64, 2.76, 2.98]}, "next_atom_beyond_those_A": 3.5, "Voronoi_volume_A3": 12.6}, "nearest_atom_to_that_site_now_A": 2.08, "Pd_to_that_A": 2.52, "over_the_lowest_form_eV": {"r²SCAN": 1.17}}], "lowest_form_over_the_lowest_state_of_Pd_here_eV": {"r²SCAN": 0.19, "PBEsol": 0.28}, "main_hops": [{"hop": 1, "between_forms": ["B", "D"], "atoms_that_move_A": [["Pd", 2.24], ["Cu", 2.13]], "Pd_at_the_top": {"height_A": -1.12, "neighbours_A": {"Cu": [2.42, 2.5, 2.53, 2.59, 2.64, 2.7, 2.91, 3.01, 3.14], "Ta": [2.55, 3.07, 3.08]}, "next_atom_beyond_those_A": 3.65, "Voronoi_volume_A3": 14.9, "Bader_charge_e": -0.61}, "top_over_its_two_ends_eV": {"r²SCAN": [1.25, 0.15]}, "top_over_the_lowest_form_eV": {"r²SCAN": 1.27}}, {"hop": 2, "between_forms": ["one that isn't listed", "D"], "atoms_that_move_A": [["Cu", 1.9]], "Cu_at_the_top": {"height_A": -1.01, "neighbours_A": {"Cu": [2.41, 2.44, 2.64, 2.78, 2.78, 2.87], "Pd": [2.6], "Ta": [2.63, 2.72]}, "next_atom_beyond_those_A": 3.29, "Voronoi_volume_A3": 15.4, "Bader_charge_e": -0.15}, "top_over_the_lowest_form_eV": {"r²SCAN": 1.31}}, {"hop": 3, "between_forms": ["one that isn't listed", "one that isn't listed"], "atoms_that_move_A": [["Cu", 2.26], ["Cu", 2.2]], "Cu_at_the_top": {"height_A": -0.99, "neighbours_A": {"Cu": [2.35, 2.36, 2.45, 2.73, 2.88], "Ta": [2.61, 2.67]}, "next_atom_beyond_those_A": 2.95, "Voronoi_volume_A3": 14.9, "Bader_charge_e": -0.25}, "top_over_the_lowest_form_eV": {"r²SCAN": 1.32}}, {"hop": 4, "between_forms": ["E", "B"], "atoms_that_move_A": [["Cu", 2.36], ["Cu", 2.24]], "Cu_at_the_top": {"height_A": -0.97, "neighbours_A": {"Cu": [2.36, 2.43, 2.66, 2.93, 2.97], "Pd": [2.47], "Ta": [2.59, 2.68, 2.98]}, "next_atom_beyond_those_A": 3.11, "Voronoi_volume_A3": 15.2, "Bader_charge_e": -0.21}, "top_over_its_two_ends_eV": {"r²SCAN": [0.16, 1.31]}, "top_over_the_lowest_form_eV": {"r²SCAN": 1.33}}, {"hop": 5, "between_forms": ["A", "one that isn't listed"], "atoms_that_move_A": [["Cu", 2.45], ["Cu", 2.09]], "Cu_at_the_top": {"height_A": -1.17, "neighbours_A": {"Cu": [2.42, 2.44, 2.47, 2.5, 2.51], "Pd": [2.43], "Ta": [2.53]}, "next_atom_beyond_those_A": 2.84, "Voronoi_volume_A3": 14.0, "Bader_charge_e": -0.13}, "top_over_the_lowest_form_eV": {"r²SCAN": 1.33}}], "lowest_route_along_[-101]": {"hops_in_a_repeat": 22, "repeat_A": {"[-101]": 2.53, "[1-21]": 8.76}, "highest_hop": 5, "migration_barrier_eV": {"r²SCAN": 1.33, "PBEsol": 1.32, "RPBE": 1.08}}, "lowest_route_along_[1-21]": {"hops_in_a_repeat": 22, "repeat_A": {"[-101]": 2.53, "[1-21]": 8.76}, "highest_hop": 5, "migration_barrier_eV": {"r²SCAN": 1.33, "PBEsol": 1.32, "RPBE": 1.08}}}, {"defect": "Pd as an interstitial, or on a site beside an interstitial Cu atom", "not_calculated": "The learned potential put this defect's forms, and any routes that it found, over 1 eV above another's."}], "result": {"in the perfect crystal": {"carried_in_r²SCAN_by": "Pd in place of Cu, with one Cu vacancy", "activation_energy_eV": {"r²SCAN": 2.07, "PBEsol": 2.21, "RPBE": 1.82}}, "along [-101]": {"carried_in_r²SCAN_by": "Pd in place of Cu, with one Cu vacancy", "activation_energy_eV": {"r²SCAN": 1.52, "PBEsol": 1.6, "RPBE": 1.39}}, "along [1-21]": {"carried_in_r²SCAN_by": "Pd in place of Cu, with one Cu vacancy", "activation_energy_eV": {"r²SCAN": 1.52, "PBEsol": 1.6, "RPBE": 1.39}}, "segregation_energy_eV_negative_if_bound": {"r²SCAN": -0.08, "PBEsol": -0.11, "RPBE": -0.14}, "easiest_top_over_the_lowest_state_in_the_perfect_crystal_eV": {"r²SCAN": 1.44, "PBEsol": 1.49, "RPBE": 1.25}, "easiest_direction_less_the_perfect_crystal_eV": {"r²SCAN": -0.54, "PBEsol": -0.61, "RPBE": -0.43}, "agreement": "The methods agree on the sign. In r²SCAN, PBEsol and RPBE the activation energy is lower along the interface. They span 0.18 eV, or 30% of the largest.", "with_the_segregation_energy_counted": {"about": "That difference plus the segregation energy is the change in the activation energy of the flux of Pd, while it's dilute and in equilibrium with the perfect crystal. A strongly bound one soon fills its sites, and then gains less.", "easiest_direction_less_the_perfect_crystal_eV": {"r²SCAN": -0.62, "PBEsol": -0.72, "RPBE": -0.58}, "agreement": "The methods agree on the sign. In r²SCAN, PBEsol and RPBE that flux has a lower activation energy along the interface. They span 0.14 eV, or 19% of the largest."}, "log10_rates": {"about": "The common logarithm of (kT/h) exp(−E/kT), per second, with that activation energy as E. The prefactor is assumed, and entropies and correlation are left out, so it may be off by a few powers of ten.", "at_100_C": {"easiest direction": {"r²SCAN": -7.6, "PBEsol": -8.7, "RPBE": -5.9, "spread": 2.8}, "perfect crystal": {"r²SCAN": -15.1, "PBEsol": -17.0, "RPBE": -11.7, "spread": 5.3}}, "at_400_C": {"easiest direction": {"r²SCAN": 1.8, "PBEsol": 1.2, "RPBE": 2.7, "spread": 1.5}, "perfect crystal": {"r²SCAN": -2.4, "PBEsol": -3.4, "RPBE": -0.5, "spread": 2.9}}}}, "structures": {"of": "Pd in place of Cu, with one Cu vacancy, at the interface, relaxed in r²SCAN", "cell_A": [[11.3773, 10.9478, 0.0], [-15.1698, 4.3791, 0.0], [0.0, 0.0, 24.4581]], "interface_at_z_A": 12.23, "symbols": "N N N N N N N N N Ta Ta Ta Ta Ta Ta Ta Ta Ta N N N N N N N N N Ta Ta Ta Ta Ta Ta Ta Ta Ta N N N N N N N N N Ta Ta Ta Ta Ta Ta Ta Ta Ta Cu Cu Cu Cu Cu Cu Cu Cu Cu Cu Cu Cu Cu Cu Cu Cu Cu Cu Cu Cu Cu Cu Cu Cu Cu Cu Cu Cu Cu Cu Cu Cu Cu Cu Cu Cu Cu Cu Cu Ta Ta Ta Ta Ta Ta Ta Ta Ta N N N N N N N N N Ta Ta Ta Ta Ta Ta Ta Ta Ta Ta Ta Ta Ta Ta Ta Ta Ta Ta Ta Ta Ta Ta Ta Ta Ta Ta Ta N N N N N N N N N Ta Ta Ta Ta Ta Ta Ta Ta Ta Ta Ta Ta Ta Ta Ta Ta Ta Ta Ta Ta Ta Ta Ta Ta Ta Ta Ta N N N N N N N N N Ta Ta Ta Ta Ta Ta Ta Ta Ta Ta Ta Ta Ta Ta Ta Ta Ta Ta Cu Cu Cu Cu Cu Cu Cu Cu Cu Cu Cu Cu Cu Cu Cu Cu Cu Cu Cu Cu Cu Cu Cu Cu Cu Cu Cu Cu Cu Cu Cu Cu Cu Cu Cu Cu Cu Cu Cu Cu Cu Cu Cu Cu Cu Cu Cu Cu Cu Cu Cu Cu Cu Cu Cu Cu Cu Cu Cu Cu Cu Cu Cu Cu Cu Cu Cu Cu Cu Cu Cu Cu Cu Cu Cu Cu Cu Cu Cu Cu Cu Cu Cu Cu Cu Cu Cu Cu Cu Cu Cu Cu Cu Cu Cu Cu Cu Cu Cu Cu Cu Cu Cu Cu Cu Cu Cu Cu Cu Cu Cu Cu Cu Cu Cu Cu Cu Cu Cu Cu Cu Cu Cu Cu Cu Cu Cu Cu Cu Cu Cu Cu Cu Cu Cu Cu Cu Cu Cu Cu Cu Cu Cu Cu Cu Cu Cu Cu Cu Cu Cu Cu Cu Cu Cu Cu Cu Cu Cu Cu Cu Cu Cu Cu Cu Cu Cu Cu Cu Cu Cu Cu Cu Cu Cu Cu Cu Cu Cu Cu Cu Cu Cu Cu Cu Cu Cu Cu Cu Cu Cu Cu Cu Cu Cu Cu Cu Cu Cu Cu Cu Cu Cu Cu Cu Cu Cu Cu Cu Cu Cu Cu Cu Cu Cu Cu Cu Cu Cu Cu Cu Cu Cu Cu Cu Cu Cu Cu Cu Cu Cu Cu Pd", "lowest_form_A": [[1.26, 7.54, 19.55], [5.49, 3.16, 19.59], [-1.69, 6.8, 19.56], [3.37, 5.35, 19.55], [2.53, 2.43, 19.56], [-4.65, 6.08, 19.56], [0.41, 4.61, 19.55], [-0.44, 1.72, 19.59], [-2.54, 3.87, 19.59], [0.0, 6.32, 20.85], [4.21, 1.93, 20.85], [-2.97, 5.6, 20.85], [2.1, 4.14, 20.85], [1.27, 1.22, 20.85], [2.94, 7.04, 20.85], [-0.84, 3.46, 20.9], [7.21, 2.64, 20.9], [5.0, 4.84, 20.9], [-5.07, 14.11, 19.55], [-0.83, 9.73, 19.59], [-8.01, 13.37, 19.56], [-2.95, 11.92, 19.55], [-3.79, 9.0, 19.56], [-10.97, 12.65, 19.56], [-5.91, 11.18, 19.55], [-6.76, 8.29, 19.59], [-8.87, 10.44, 19.59], [-6.32, 12.89, 20.85], [-2.11, 8.5, 20.85], [-9.29, 12.17, 20.85], [-4.23, 10.71, 20.85], [-5.05, 7.79, 20.85], [-3.38, 13.61, 20.85], [-7.16, 10.03, 20.9], [0.88, 9.21, 20.9], [-1.32, 11.41, 20.9], [3.78, 16.3, 19.55], [8.02, 11.92, 19.59], [0.84, 15.56, 19.56], [5.9, 14.11, 19.55], [5.06, 11.19, 19.56], [-2.12, 14.84, 19.56], [2.94, 13.37, 19.55], [2.09, 10.48, 19.59], [-0.02, 12.63, 19.59], [2.53, 15.08, 20.85], [6.74, 10.69, 20.85], [-0.44, 14.36, 20.85], [4.62, 12.9, 20.85], [3.8, 9.98, 20.85], [5.47, 15.8, 20.85], [1.68, 12.22, 20.9], [9.73, 11.4, 20.9], [7.53, 13.6, 20.9], [5.65, 5.27, 23.28], [-4.49, 5.15, 23.07], [0.28, 0.52, 23.12], [-0.79, 2.68, 23.28], [-1.87, 5.09, 23.12], [-3.38, 7.3, 23.03], [1.64, 2.77, 23.07], [0.53, 4.94, 23.03], [-0.96, 7.4, 23.07], [4.1, 3.13, 23.12], [3.03, 5.29, 23.03], [1.48, 7.28, 23.03], [6.5, 2.99, 23.28], [-0.67, 11.84, 23.28], [-10.81, 11.72, 23.07], [-6.04, 7.09, 23.12], [-7.12, 9.25, 23.28], [-8.19, 11.66, 23.12], [-9.7, 13.86, 23.03], [-4.68, 9.33, 23.07], [-5.79, 11.51, 23.03], [-7.28, 13.97, 23.07], [-2.22, 9.7, 23.12], [-3.29, 11.86, 23.03], [-4.84, 13.85, 23.03], [0.18, 9.56, 23.28], [8.18, 14.03, 23.28], [-1.96, 13.91, 23.07], [2.81, 9.28, 23.12], [1.73, 11.44, 23.28], [0.66, 13.85, 23.12], [-0.85, 16.05, 23.03], [4.17, 11.52, 23.07], [3.06, 13.7, 23.03], [1.57, 16.16, 23.07], [6.62, 11.89, 23.12], [5.56, 14.05, 23.03], [4.01, 16.04, 23.03], [9.03, 11.75, 23.28], [5.93, 1.48, 13.36], [3.77, 3.67, 13.35], [-3.38, 7.3, 13.13], [1.7, 5.84, 13.4], [0.81, 2.92, 13.36], [2.52, 8.72, 13.34], [-1.26, 5.13, 13.36], [6.75, 4.37, 13.39], [4.64, 6.53, 13.36], [1.26, 7.54, 14.67], [5.47, 3.16, 14.65], [-1.72, 6.83, 14.6], [3.38, 5.35, 14.68], [2.53, 2.41, 14.63], [-4.6, 6.1, 14.6], [0.42, 4.61, 14.66], [-0.42, 1.68, 14.65], [-2.53, 3.9, 14.65], [-0.01, 6.32, 15.92], [4.21, 1.94, 15.92], [-2.95, 5.6, 15.91], [2.11, 4.13, 15.93], [1.27, 1.21, 15.92], [2.96, 7.06, 15.94], [-0.84, 3.4, 15.93], [7.17, 2.67, 15.94], [5.06, 4.86, 15.94], [5.89, 1.46, 18.29], [3.79, 3.64, 18.29], [-3.38, 7.3, 18.28], [1.68, 5.84, 18.28], [0.83, 2.91, 18.28], [8.84, 2.19, 18.29], [-1.27, 5.1, 18.29], [6.74, 4.38, 18.31], [4.64, 6.56, 18.29], [-0.4, 8.04, 13.31], [-2.56, 10.23, 13.35], [-9.69, 13.86, 13.25], [-4.63, 12.4, 13.4], [-5.5, 9.49, 13.33], [-3.8, 15.29, 13.34], [-7.54, 11.68, 13.34], [0.42, 10.94, 13.38], [-1.68, 13.1, 13.36], [-5.05, 14.11, 14.68], [-0.85, 9.71, 14.64], [-8.02, 13.38, 14.63], [-2.94, 11.92, 14.68], [-3.79, 8.96, 14.6], [-10.94, 12.65, 14.63], [-5.89, 11.18, 14.68], [-6.72, 8.26, 14.64], [-8.83, 10.47, 14.65], [-6.32, 12.89, 15.93], [-2.11, 8.5, 15.9], [-9.26, 12.16, 15.92], [-4.21, 10.69, 15.93], [-5.04, 7.78, 15.91], [-3.36, 13.62, 15.94], [-7.16, 9.96, 15.94], [0.84, 9.24, 15.93], [-1.26, 11.43, 15.93], [-0.43, 8.03, 18.29], [-2.53, 10.21, 18.28], [-9.7, 13.86, 18.28], [-4.64, 12.4, 18.28], [-5.49, 9.48, 18.28], [2.52, 8.76, 18.29], [-7.6, 11.67, 18.29], [0.42, 10.94, 18.31], [-1.68, 13.13, 18.29], [8.45, 10.23, 13.36], [6.29, 12.43, 13.34], [-0.85, 16.06, 13.25], [4.22, 14.6, 13.4], [3.34, 11.68, 13.36], [5.06, 17.48, 13.35], [1.3, 13.88, 13.35], [9.26, 13.13, 13.39], [7.16, 15.3, 13.33], [3.79, 16.3, 14.68], [7.99, 11.92, 14.65], [0.83, 15.58, 14.63], [5.9, 14.11, 14.68], [5.06, 11.17, 14.63], [-2.09, 14.84, 14.63], [2.95, 13.37, 14.68], [2.11, 10.44, 14.65], [0.02, 12.66, 14.65], [2.53, 15.08, 15.93], [6.74, 10.7, 15.92], [-0.42, 14.35, 15.91], [4.64, 12.88, 15.94], [3.8, 9.97, 15.92], [5.49, 15.81, 15.93], [1.69, 12.16, 15.94], [9.69, 11.43, 15.94], [7.59, 13.62, 15.94], [8.42, 10.22, 18.29], [6.32, 12.4, 18.29], [-0.85, 16.05, 18.28], [4.21, 14.59, 18.28], [3.36, 11.67, 18.28], [11.37, 10.95, 18.29], [1.25, 13.86, 18.29], [9.26, 13.13, 18.31], [7.16, 15.32, 18.29], [6.74, 4.37, 0.89], [-3.36, 4.44, 0.82], [-4.64, 6.58, 0.73], [0.46, 2.14, 0.81], [-0.81, 4.33, 0.76], [-2.12, 6.56, 0.73], [2.96, 2.18, 0.72], [1.74, 4.36, 0.68], [0.38, 6.52, 0.69], [5.41, 2.17, 0.81], [4.24, 4.43, 0.76], [2.94, 6.62, 0.68], [7.94, 2.17, 0.77], [-0.83, 1.45, 2.85], [-2.1, 3.66, 2.86], [-3.38, 5.85, 2.85], [1.7, 1.45, 2.83], [0.44, 3.65, 2.82], [-0.84, 5.83, 2.81], [4.21, 1.44, 2.83], [2.96, 3.64, 2.8], [1.69, 5.83, 2.77], [0.42, 8.0, 2.83], [5.47, 3.64, 2.85], [4.21, 5.84, 2.82], [2.95, 8.02, 2.8], [-2.1, 5.12, 4.92], [-3.37, 7.29, 4.93], [1.69, 2.92, 4.88], [0.44, 5.11, 4.89], [-0.83, 7.29, 4.91], [4.22, 2.92, 4.89], [2.96, 5.11, 4.89], [1.7, 7.29, 4.89], [6.76, 2.91, 4.89], [5.49, 5.1, 4.89], [-4.63, 5.1, 4.92], [0.43, 0.72, 4.88], [-0.83, 2.93, 4.89], [-0.81, 4.37, 6.96], [-2.09, 6.57, 6.98], [2.97, 2.2, 6.92], [1.71, 4.38, 6.98], [0.44, 6.56, 6.99], [5.51, 2.19, 6.93], [4.24, 4.39, 6.97], [2.97, 6.57, 6.98], [8.01, 2.17, 6.98], [6.77, 4.36, 6.96], [-3.35, 4.39, 6.99], [-4.63, 6.56, 7.0], [0.42, 2.19, 6.93], [0.48, 3.6, 9.05], [-0.85, 5.78, 9.02], [4.28, 1.44, 8.9], [3.05, 3.68, 9.04], [1.71, 5.85, 9.06], [0.35, 8.01, 9.11], [5.52, 3.64, 9.03], [4.23, 5.89, 9.09], [2.88, 8.1, 9.03], [-0.83, 1.47, 9.02], [-2.09, 3.62, 9.04], [-3.36, 5.88, 9.07], [1.71, 1.5, 8.9], [2.08, 2.96, 11.14], [-1.29, 6.93, 11.14], [4.5, 2.63, 11.1], [3.03, 5.24, 11.2], [1.5, 7.33, 11.2], [6.89, 2.91, 11.17], [5.39, 4.96, 11.18], [-4.8, 5.58, 11.16], [0.57, 1.04, 11.08], [-0.93, 2.91, 11.16], [-2.51, 4.86, 11.14], [0.42, 10.94, 0.89], [-9.67, 11.01, 0.81], [-10.96, 13.15, 0.72], [-5.86, 8.7, 0.82], [-7.12, 10.9, 0.76], [-8.44, 13.13, 0.72], [-3.36, 8.75, 0.73], [-4.58, 10.93, 0.69], [-5.94, 13.1, 0.68], [-0.91, 8.74, 0.82], [-2.09, 11.0, 0.77], [-3.39, 13.19, 0.68], [1.62, 8.74, 0.76], [-7.14, 8.01, 2.86], [-8.42, 10.22, 2.86], [-9.69, 12.42, 2.83], [-4.62, 8.02, 2.85], [-5.88, 10.22, 2.83], [-7.16, 12.4, 2.8], [-2.12, 8.01, 2.85], [-3.37, 10.21, 2.82], [-4.63, 12.4, 2.78], [-5.9, 14.58, 2.82], [-0.86, 10.2, 2.86], [-2.12, 12.41, 2.82], [-3.37, 14.6, 2.8], [-8.41, 11.67, 4.89], [-9.68, 13.86, 4.89], [-4.63, 9.49, 4.91], [-5.89, 11.68, 4.89], [-7.15, 13.87, 4.88], [-2.11, 9.48, 4.92], [-3.38, 11.67, 4.89], [-4.63, 13.86, 4.89], [0.42, 9.47, 4.9], [-0.85, 11.67, 4.89], [-10.95, 11.67, 4.88], [-5.88, 7.28, 4.92], [-7.14, 9.48, 4.9], [-7.13, 10.92, 6.97], [-8.4, 13.12, 6.92], [-3.36, 8.76, 6.98], [-4.62, 10.95, 7.0], [-5.89, 13.13, 6.99], [-0.84, 8.76, 6.98], [-2.1, 10.96, 6.97], [-3.37, 13.13, 6.98], [1.67, 8.75, 6.97], [0.42, 10.94, 6.95], [-9.67, 10.92, 6.93], [-10.96, 13.14, 6.92], [-5.88, 8.74, 6.98], [-5.82, 10.15, 9.11], [-7.16, 12.28, 9.03], [-2.12, 8.02, 9.04], [-3.28, 10.25, 9.05], [-4.63, 12.39, 9.09], [-5.93, 14.55, 9.08], [-0.8, 10.22, 9.04], [-2.09, 12.45, 9.08], [-3.43, 14.64, 9.02], [-7.16, 8.04, 9.04], [-8.44, 10.18, 9.02], [-9.72, 12.38, 8.9], [-4.58, 8.02, 9.05], [-4.13, 9.41, 11.15], [-5.76, 11.47, 11.2], [-7.24, 13.44, 11.14], [-1.74, 9.26, 11.12], [-3.27, 11.74, 11.2], [-4.74, 13.82, 11.19], [0.64, 9.54, 11.16], [-0.89, 11.59, 11.17], [-11.23, 11.97, 11.13], [-5.84, 7.73, 11.13], [-7.29, 9.64, 11.16], [-8.83, 11.57, 11.1], [-9.67, 13.86, 10.77], [9.27, 13.14, 0.89], [-0.83, 13.2, 0.81], [-2.11, 15.34, 0.72], [2.99, 10.89, 0.81], [1.72, 13.08, 0.76], [0.41, 15.32, 0.72], [5.49, 10.94, 0.72], [4.26, 13.12, 0.68], [2.91, 15.28, 0.68], [7.94, 10.93, 0.81], [6.76, 13.2, 0.77], [5.46, 15.38, 0.69], [10.47, 10.93, 0.76], [1.69, 10.2, 2.86], [0.42, 12.41, 2.85], [-0.85, 14.61, 2.83], [4.23, 10.21, 2.83], [2.97, 12.41, 2.82], [1.69, 14.59, 2.8], [6.73, 10.2, 2.84], [5.48, 12.4, 2.81], [4.22, 14.59, 2.78], [2.95, 16.76, 2.82], [7.99, 12.4, 2.86], [6.73, 14.61, 2.84], [5.48, 16.78, 2.82], [0.43, 13.86, 4.88], [-0.84, 16.05, 4.88], [4.22, 11.68, 4.89], [2.96, 13.86, 4.89], [1.7, 16.05, 4.88], [6.75, 11.68, 4.89], [5.48, 13.86, 4.9], [4.23, 16.04, 4.9], [9.28, 11.68, 4.89], [8.01, 13.88, 4.91], [-2.11, 13.86, 4.88], [2.95, 9.48, 4.89], [1.69, 11.67, 4.89], [1.71, 13.11, 6.96], [0.45, 15.31, 6.92], [5.5, 10.97, 6.92], [4.23, 13.13, 7.0], [2.96, 15.31, 6.99], [8.04, 10.96, 6.93], [6.77, 13.17, 6.98], [5.49, 15.32, 7.01], [10.53, 10.94, 6.96], [9.29, 13.15, 6.96], [-0.83, 13.11, 6.93], [-2.12, 15.32, 6.91], [2.94, 10.95, 6.94], [3.02, 12.37, 9.09], [1.68, 14.5, 9.02], [6.81, 10.18, 8.9], [5.61, 12.45, 9.04], [4.24, 14.59, 9.1], [2.92, 16.75, 9.08], [8.07, 12.39, 9.03], [6.79, 14.68, 9.12], [5.43, 16.84, 9.06], [1.69, 10.25, 9.02], [0.42, 12.38, 9.02], [-0.87, 14.56, 8.89], [4.24, 10.27, 8.91], [4.64, 11.78, 11.14], [3.06, 13.74, 11.2], [1.62, 15.7, 11.12], [7.06, 11.34, 11.12], [5.58, 14.06, 11.21], [4.13, 16.08, 11.2], [9.46, 11.61, 11.18], [7.92, 13.62, 11.17], [-2.32, 14.1, 11.1], [3.09, 9.9, 11.1], [1.63, 11.84, 11.17], [0.09, 13.78, 11.09], [-0.8, 16.04, 10.76], [0.42, 5.0, 11.22]], "top_of_the_easiest_route_A": [[1.26, 7.54, 19.55], [5.49, 3.16, 19.59], [-1.69, 6.8, 19.56], [3.37, 5.35, 19.55], [2.53, 2.43, 19.56], [-4.65, 6.08, 19.56], [0.41, 4.61, 19.55], [-0.44, 1.72, 19.59], [-2.54, 3.87, 19.59], [0.0, 6.32, 20.85], [4.21, 1.93, 20.85], [-2.97, 5.6, 20.85], [2.1, 4.14, 20.85], [1.27, 1.22, 20.85], [2.94, 7.04, 20.85], [-0.84, 3.46, 20.9], [7.21, 2.64, 20.9], [5.0, 4.84, 20.9], [-5.07, 14.11, 19.55], [-0.83, 9.73, 19.59], [-8.01, 13.37, 19.56], [-2.95, 11.92, 19.55], [-3.79, 9.0, 19.56], [-10.97, 12.65, 19.56], [-5.91, 11.18, 19.55], [-6.76, 8.29, 19.59], [-8.87, 10.44, 19.59], [-6.32, 12.89, 20.85], [-2.11, 8.5, 20.85], [-9.29, 12.17, 20.85], [-4.23, 10.71, 20.85], [-5.05, 7.79, 20.85], [-3.38, 13.61, 20.85], [-7.16, 10.03, 20.9], [0.88, 9.21, 20.9], [-1.32, 11.41, 20.9], [3.78, 16.3, 19.55], [8.02, 11.92, 19.59], [0.84, 15.56, 19.56], [5.9, 14.11, 19.55], [5.06, 11.19, 19.56], [-2.12, 14.84, 19.56], [2.94, 13.37, 19.55], [2.09, 10.48, 19.59], [-0.02, 12.63, 19.59], [2.53, 15.08, 20.85], [6.74, 10.69, 20.85], [-0.44, 14.36, 20.85], [4.62, 12.9, 20.85], [3.8, 9.98, 20.85], [5.47, 15.8, 20.85], [1.68, 12.22, 20.9], [9.73, 11.4, 20.9], [7.53, 13.6, 20.9], [5.65, 5.27, 23.28], [-4.49, 5.15, 23.07], [0.28, 0.52, 23.12], [-0.79, 2.68, 23.28], [-1.87, 5.09, 23.12], [-3.38, 7.3, 23.03], [1.64, 2.77, 23.07], [0.53, 4.94, 23.03], [-0.96, 7.4, 23.07], [4.1, 3.13, 23.12], [3.03, 5.29, 23.03], [1.48, 7.28, 23.03], [6.5, 2.99, 23.28], [-0.67, 11.84, 23.28], [-10.81, 11.72, 23.07], [-6.04, 7.09, 23.12], [-7.12, 9.25, 23.28], [-8.19, 11.66, 23.12], [-9.7, 13.86, 23.03], [-4.68, 9.33, 23.07], [-5.79, 11.51, 23.03], [-7.28, 13.97, 23.07], [-2.22, 9.7, 23.12], [-3.29, 11.86, 23.03], [-4.84, 13.85, 23.03], [0.18, 9.56, 23.28], [8.18, 14.03, 23.28], [-1.96, 13.91, 23.07], [2.81, 9.28, 23.12], [1.73, 11.44, 23.28], [0.66, 13.85, 23.12], [-0.85, 16.05, 23.03], [4.17, 11.52, 23.07], [3.06, 13.7, 23.03], [1.57, 16.16, 23.07], [6.62, 11.89, 23.12], [5.56, 14.05, 23.03], [4.01, 16.04, 23.03], [9.03, 11.75, 23.28], [5.92, 1.48, 13.36], [3.76, 3.66, 13.35], [-3.47, 7.32, 13.29], [1.67, 5.89, 13.32], [0.8, 2.92, 13.35], [2.51, 8.73, 13.36], [-1.25, 5.16, 13.34], [6.74, 4.38, 13.38], [4.62, 6.53, 13.34], [1.24, 7.56, 14.67], [5.46, 3.17, 14.65], [-1.74, 6.83, 14.63], [3.35, 5.36, 14.65], [2.52, 2.42, 14.63], [-4.64, 6.07, 14.65], [0.42, 4.64, 14.63], [-0.42, 1.68, 14.65], [-2.52, 3.91, 14.64], [-0.01, 6.33, 15.92], [4.2, 1.94, 15.91], [-2.96, 5.6, 15.92], [2.1, 4.14, 15.92], [1.26, 1.22, 15.91], [2.95, 7.06, 15.92], [-0.85, 3.41, 15.92], [7.15, 2.68, 15.94], [5.05, 4.87, 15.93], [5.89, 1.46, 18.29], [3.79, 3.64, 18.28], [-3.38, 7.3, 18.28], [1.68, 5.84, 18.27], [0.83, 2.91, 18.28], [8.84, 2.19, 18.29], [-1.28, 5.1, 18.29], [6.73, 4.38, 18.31], [4.63, 6.56, 18.28], [-0.46, 8.06, 13.38], [-2.57, 10.23, 13.36], [-9.69, 13.89, 13.26], [-4.64, 12.4, 13.4], [-5.52, 9.5, 13.34], [-3.8, 15.29, 13.34], [-7.55, 11.68, 13.33], [0.4, 10.93, 13.37], [-1.68, 13.09, 13.35], [-5.06, 14.11, 14.68], [-0.87, 9.75, 14.68], [-8.02, 13.38, 14.62], [-2.95, 11.92, 14.68], [-3.81, 9.0, 14.66], [-10.94, 12.66, 14.61], [-5.91, 11.19, 14.68], [-6.75, 8.26, 14.66], [-8.84, 10.47, 14.64], [-6.33, 12.9, 15.93], [-2.12, 8.51, 15.93], [-9.28, 12.17, 15.91], [-4.22, 10.7, 15.95], [-5.07, 7.78, 15.93], [-3.37, 13.63, 15.94], [-7.18, 9.98, 15.94], [0.84, 9.25, 15.94], [-1.26, 11.44, 15.94], [-0.43, 8.03, 18.28], [-2.53, 10.21, 18.29], [-9.7, 13.86, 18.28], [-4.64, 12.41, 18.28], [-5.49, 9.48, 18.29], [2.52, 8.76, 18.28], [-7.6, 11.67, 18.29], [0.42, 10.94, 18.31], [-1.69, 13.14, 18.29], [8.45, 10.23, 13.36], [6.3, 12.44, 13.34], [-0.87, 16.07, 13.25], [4.21, 14.6, 13.4], [3.34, 11.7, 13.36], [5.04, 17.48, 13.36], [1.3, 13.87, 13.34], [9.26, 13.15, 13.38], [7.16, 15.29, 13.33], [3.79, 16.3, 14.69], [8.0, 11.92, 14.65], [0.82, 15.58, 14.62], [5.9, 14.12, 14.68], [5.06, 11.18, 14.63], [-2.09, 14.84, 14.62], [2.95, 13.37, 14.68], [2.1, 10.45, 14.65], [0.01, 12.65, 14.65], [2.52, 15.08, 15.94], [6.74, 10.7, 15.91], [-0.42, 14.36, 15.91], [4.64, 12.88, 15.94], [3.79, 9.97, 15.91], [5.48, 15.81, 15.94], [1.68, 12.16, 15.94], [9.69, 11.44, 15.93], [7.59, 13.62, 15.93], [8.42, 10.22, 18.29], [6.32, 12.4, 18.29], [-0.85, 16.05, 18.28], [4.21, 14.59, 18.28], [3.36, 11.67, 18.29], [11.37, 10.95, 18.29], [1.25, 13.86, 18.29], [9.27, 13.14, 18.31], [7.16, 15.32, 18.29], [6.76, 4.36, 0.89], [-3.34, 4.43, 0.82], [-4.63, 6.57, 0.72], [0.48, 2.12, 0.8], [-0.79, 4.32, 0.76], [-2.11, 6.55, 0.72], [2.98, 2.17, 0.72], [1.75, 4.35, 0.68], [0.4, 6.51, 0.68], [5.43, 2.16, 0.81], [4.25, 4.42, 0.76], [2.95, 6.6, 0.68], [7.96, 2.16, 0.76], [-0.8, 1.43, 2.84], [-2.08, 3.64, 2.85], [-3.35, 5.83, 2.84], [1.73, 1.43, 2.82], [0.47, 3.63, 2.81], [-0.82, 5.81, 2.8], [4.23, 1.42, 2.83], [2.98, 3.62, 2.8], [1.72, 5.81, 2.77], [0.45, 7.98, 2.81], [5.5, 3.61, 2.86], [4.23, 5.82, 2.82], [2.98, 8.01, 2.8], [-2.06, 5.08, 4.89], [-3.33, 7.27, 4.91], [1.73, 2.9, 4.88], [0.48, 5.08, 4.88], [-0.79, 7.26, 4.88], [4.26, 2.89, 4.89], [2.99, 5.08, 4.89], [1.74, 7.26, 4.88], [6.8, 2.88, 4.89], [5.52, 5.06, 4.9], [-4.6, 5.07, 4.9], [0.46, 0.69, 4.87], [-0.8, 2.89, 4.88], [-0.77, 4.33, 6.95], [-2.03, 6.52, 6.94], [3.01, 2.17, 6.93], [1.75, 4.35, 6.98], [0.48, 6.53, 6.98], [5.56, 2.16, 6.93], [4.28, 4.35, 6.98], [3.01, 6.54, 6.98], [8.05, 2.14, 6.97], [6.81, 4.32, 6.96], [-3.31, 4.33, 6.95], [-4.58, 6.52, 6.97], [0.47, 2.14, 6.92], [0.52, 3.54, 9.01], [-0.8, 5.73, 9.05], [4.32, 1.41, 8.9], [3.08, 3.65, 9.06], [1.74, 5.84, 9.1], [0.53, 8.01, 8.99], [5.57, 3.6, 9.04], [4.26, 5.86, 9.11], [2.99, 8.09, 8.98], [-0.78, 1.39, 9.01], [-2.04, 3.54, 8.99], [-3.3, 5.77, 8.96], [1.77, 1.44, 8.92], [2.17, 2.81, 11.16], [-2.74, 7.1, 10.92], [4.57, 2.57, 11.12], [3.05, 5.14, 11.19], [-0.3, 7.07, 11.06], [6.96, 2.89, 11.18], [5.4, 4.89, 11.18], [-4.71, 5.56, 11.14], [0.62, 0.95, 11.06], [-0.91, 2.78, 11.12], [-2.39, 4.75, 11.09], [0.43, 10.93, 0.88], [-9.66, 11.0, 0.82], [-10.94, 13.14, 0.72], [-5.84, 8.69, 0.81], [-7.11, 10.88, 0.76], [-8.43, 13.12, 0.72], [-3.35, 8.74, 0.72], [-4.57, 10.92, 0.68], [-5.93, 13.08, 0.68], [-0.9, 8.72, 0.81], [-2.08, 10.99, 0.76], [-3.38, 13.17, 0.68], [1.63, 8.73, 0.76], [-7.12, 7.99, 2.86], [-8.39, 10.2, 2.86], [-9.66, 12.4, 2.83], [-4.59, 8.0, 2.84], [-5.85, 10.2, 2.83], [-7.13, 12.38, 2.8], [-2.09, 7.99, 2.84], [-3.35, 10.19, 2.81], [-4.61, 12.38, 2.78], [-5.88, 14.56, 2.81], [-0.83, 10.18, 2.85], [-2.1, 12.39, 2.82], [-3.35, 14.57, 2.79], [-8.37, 11.64, 4.89], [-9.63, 13.84, 4.88], [-4.59, 9.46, 4.91], [-5.85, 11.64, 4.9], [-7.1, 13.83, 4.88], [-2.07, 9.45, 4.89], [-3.34, 11.64, 4.89], [-4.59, 13.82, 4.88], [0.48, 9.46, 4.87], [-0.8, 11.63, 4.88], [-10.91, 11.64, 4.88], [-5.85, 7.26, 4.91], [-7.11, 9.45, 4.91], [-7.08, 10.87, 6.98], [-8.34, 13.07, 6.92], [-3.3, 8.73, 6.97], [-4.57, 10.89, 7.01], [-5.84, 13.08, 6.99], [-0.76, 8.74, 6.9], [-2.04, 10.91, 6.97], [-3.32, 13.08, 6.98], [1.75, 8.74, 6.92], [0.5, 10.91, 6.94], [-9.63, 10.88, 6.93], [-10.89, 13.11, 6.9], [-5.82, 8.7, 7.0], [-5.75, 10.07, 9.13], [-7.11, 12.22, 9.04], [-1.92, 8.01, 8.91], [-3.19, 10.19, 9.07], [-4.57, 12.33, 9.1], [-5.88, 14.49, 9.08], [-0.7, 10.18, 9.03], [-2.04, 12.39, 9.06], [-3.38, 14.58, 9.0], [-7.1, 7.99, 9.05], [-8.4, 10.13, 9.03], [-9.65, 12.33, 8.88], [-4.45, 7.95, 9.07], [-4.03, 9.35, 11.2], [-5.7, 11.41, 11.21], [-7.2, 13.37, 11.15], [-1.59, 9.22, 11.15], [-3.23, 11.71, 11.21], [-4.69, 13.78, 11.18], [0.85, 9.28, 11.2], [-0.85, 11.54, 11.14], [-11.44, 11.88, 11.16], [-5.76, 7.72, 11.13], [-7.27, 9.62, 11.17], [-8.9, 11.5, 11.12], [-9.64, 13.75, 10.77], [9.28, 13.12, 0.88], [-0.81, 13.19, 0.81], [-2.1, 15.32, 0.72], [3.01, 10.88, 0.8], [1.74, 13.07, 0.76], [0.42, 15.3, 0.72], [5.5, 10.93, 0.72], [4.28, 13.11, 0.68], [2.92, 15.27, 0.68], [7.95, 10.92, 0.81], [6.78, 13.18, 0.76], [5.48, 15.37, 0.69], [10.48, 10.92, 0.76], [1.73, 10.18, 2.84], [0.45, 12.4, 2.85], [-0.82, 14.59, 2.83], [4.26, 10.19, 2.82], [3.0, 12.39, 2.81], [1.71, 14.57, 2.8], [6.76, 10.18, 2.83], [5.51, 12.39, 2.8], [4.24, 14.57, 2.78], [2.98, 16.74, 2.82], [8.02, 12.38, 2.85], [6.76, 14.59, 2.83], [5.5, 16.77, 2.81], [0.47, 13.84, 4.88], [-0.8, 16.03, 4.89], [4.26, 11.66, 4.88], [3.0, 13.84, 4.89], [1.74, 16.02, 4.88], [6.79, 11.65, 4.89], [5.52, 13.84, 4.9], [4.26, 16.02, 4.89], [9.32, 11.64, 4.88], [8.05, 13.84, 4.89], [-2.07, 13.82, 4.88], [3.0, 9.46, 4.87], [1.74, 11.65, 4.88], [1.76, 13.09, 6.95], [0.49, 15.28, 6.91], [5.56, 10.93, 6.92], [4.28, 13.1, 7.0], [3.01, 15.28, 6.99], [8.08, 10.91, 6.93], [6.82, 13.12, 6.97], [5.54, 15.29, 7.0], [10.57, 10.89, 6.94], [9.33, 13.09, 6.94], [-0.78, 13.07, 6.91], [-2.07, 15.28, 6.91], [3.01, 10.93, 6.93], [3.07, 12.34, 9.09], [1.73, 14.47, 9.02], [6.85, 10.12, 8.92], [5.65, 12.41, 9.05], [4.28, 14.56, 9.1], [2.98, 16.73, 9.09], [8.11, 12.32, 9.03], [6.83, 14.62, 9.1], [5.49, 16.79, 9.04], [1.78, 10.21, 9.04], [0.48, 12.34, 9.0], [-0.82, 14.51, 8.88], [4.31, 10.24, 8.91], [4.7, 11.75, 11.16], [3.08, 13.67, 11.2], [1.72, 15.65, 11.12], [7.07, 11.26, 11.13], [5.61, 14.06, 11.21], [4.2, 16.07, 11.19], [9.47, 11.54, 11.18], [7.92, 13.55, 11.16], [-2.26, 14.04, 11.07], [3.2, 9.88, 11.13], [1.66, 11.72, 11.16], [0.17, 13.7, 11.06], [-0.7, 15.93, 10.77], [0.52, 4.78, 11.21]]}, "run_times": ["search for forms and paths on the learned potential PET-MAD, 7 runs (107 to 435 atoms): 2 to 4,101 s each on 8 vCPUs (AMD EPYC).", "search for forms and paths on the learned potential PET-MAD, 2 runs (434 to 436 atoms): 4,897 to 24,872 s each on 60 vCPUs (AMD EPYC).", "force constants on the learned potential PET-MAD, from which DFT's optimiser starts, 29 runs (434 to 435 atoms): 63 to 290 s each on 32 vCPUs (AMD EPYC, Intel Xeon).", "r²SCAN relaxations of forms, paths and saddles in the DFT code, 30 runs (434 to 435 atoms): 38 to 175 s each on one H100.", "search for forms and paths on the learned potential PET-MAD, 6 runs (434 to 435 atoms): 2 to 260 s each on 32 vCPUs (AMD EPYC, Intel Xeon).", "r²SCAN single point, with a search for lower electronic states, in the DFT code, 19 runs (107 to 435 atoms): 36 to 350 s each on one H100.", "PBEsol stresses of the perfect crystal, for its lattice, in the DFT code (1 atoms): 4 s on 16 vCPUs (AMD EPYC).", "PBEsol single point, with a search for lower electronic states, in the DFT code, 11 runs (107 to 435 atoms): 23 to 97 s each on one H100.", "RPBE stresses of the perfect crystal, for its lattice, in the DFT code (1 atoms): 5 s on 16 vCPUs (AMD EPYC).", "RPBE single point, with a search for lower electronic states, in the DFT code, 11 runs (107 to 435 atoms): 24 to 129 s each on one H100.", "r²SCAN relaxations of forms, paths and saddles in the DFT code, 8 runs (107 to 108 atoms): 145 to 521 s each on 8 vCPUs (AMD EPYC, AMD EPYC 9755, Intel Xeon)."]}